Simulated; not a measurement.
{"formula": "RbSb(AsO4)2", "space_group": "P-3", "property": "electric field gradients and quadrupole couplings", "method": {"name": "r²SCAN", "program": "dft", "known_error": "In our tests on 74 crystals, 83 quadrupole couplings of various elements lay typically 10% from the measured ones, and within 25% four times in five, though small ones can be far off."}, "notes": ["The gradients are for atoms at rest. Vzz is the tensor's principal value of largest size. A coupling is the size of eQVzz/h, for the isotope's tabulated quadrupole moment Q (Stone, IAEA, INDC(NDS)-0833, 2021). A site's number counts its element's sites in the structure's order.", "Spin–orbit coupling is left out, which can move the gradients at and beside Sb. In our tests it moved some heavy elements' by next to nothing, and Bi's in Bi₂Se₃ by over half.", "The remaining notes are on the crystal's structure and ground state.", "The gap in r²SCAN is typically 20 to 30% too narrow, by our tests."], "values": {"sites": {"Rb": {"Vzz_1e21_V_per_m2": 5.74, "asymmetry": 0.0, "isotope": "87Rb", "quadrupole_coupling_size_MHz": 18.5, "highest_NQR_line_MHz": 9.27}, "Sb": {"Vzz_1e21_V_per_m2": -1.4, "asymmetry": 0.0, "isotope": "121Sb", "quadrupole_coupling_size_MHz": 18.4, "highest_NQR_line_MHz": 5.52}, "As": {"Vzz_1e21_V_per_m2": -13.2, "asymmetry": 0.0, "Vzz_axis": "along c (towards a neighbouring O)", "isotope": "75As", "quadrupole_coupling_size_MHz": 99.5, "highest_NQR_line_MHz": 49.8}, "O1": {"Vzz_1e21_V_per_m2": 14.6, "asymmetry": 0.0, "isotope": "17O", "quadrupole_coupling_size_MHz": 9.06, "highest_NQR_line_MHz": 2.72}, "O2": {"Vzz_1e21_V_per_m2": 14.5, "asymmetry": 0.52, "isotope": "17O", "quadrupole_coupling_size_MHz": 8.99, "highest_NQR_line_MHz": 2.58}}}, "structure": {"cell": {"a": 4.961, "c": 9.05}, "sites": [["Rb", "1a", 0, 0, 0], ["Sb", "1b", 0, 0, 0.5], ["As", "2d", "1/3", "2/3", 0.3007], ["O", "2d", "1/3", "2/3", 0.121], ["O", "6g", 0.0274, 0.3317, 0.3702]], "relaxed_in": "r²SCAN", "starting_structure": "a calculated one, made by putting other elements into a structure from the Materials Project or the Crystallography Open Database and relaxing it with the learned potential PET-OMat"}, "ground_state": {"method": "r²SCAN", "program": "dft", "energy_above_hull_meV_per_atom": 0, "magnetic_order": "none"}, "notes_on_the_results": {"notes": ["By Löwdin's projections, As's p orbital along the axis of Vzz holds 0.66 electrons, and the two across it 0.66 each on average. These counts move charge from anions to cations, so they compare only between sites with like neighbours, and to about 0.03 electron. In our tests an imbalance of under 0.2 electron followed the gradient poorly."]}, "run_times": {"this_property": ["r²SCAN single point with electric field gradients (12 atoms, 243 k-points): 14 s on 4 vCPUs (Intel Xeon).", "r²SCAN single point (12 atoms, 243 k-points): 20 s on 4 vCPUs (Intel Xeon).", "Together these used 2.3 vCPU-minutes."]}}